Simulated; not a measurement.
{"formula": "La8SnSb5", "space_group": "I-4", "property": "electric field gradients and quadrupole couplings", "method": {"name": "r²SCAN+rVV10", "program": "dft", "known_error": "In our tests on 74 crystals, 83 quadrupole couplings of various elements lay typically 10% from the measured ones, and within 25% four times in five, though small ones can be far off."}, "notes": ["The gradients are for atoms at rest. Vzz is the tensor's principal value of largest size. A coupling is the size of eQVzz/h, for the isotope's tabulated quadrupole moment Q (Stone, IAEA, INDC(NDS)-0833, 2021). A site's number counts its element's sites in the structure's order.", "Spin–orbit coupling is left out, which can move the gradients at and beside Sn and Sb. In our tests it moved some heavy elements' by next to nothing, and Bi's in Bi₂Se₃ by over half."], "caution": "Some of these results are doubtful; see the notes after them.", "structure": {"cell": {"a": 9.691, "c": 9.697}, "sites": [["La", "8g", 0.0691, 0.3213, 0.9454], ["La", "8g", 0.0712, 0.1791, 0.3038], ["Sn", "2a", 0, 0, 0], ["Sb", "2c", 0, 0.5, 0.25], ["Sb", "8g", 0.1251, 0.2489, 0.6251]], "relaxed_in": "r²SCAN+rVV10", "starting_structure": "a calculated one from the Alexandria database"}, "values": {"sites": {"La1": {"Vzz_1e21_V_per_m2": -5.22, "asymmetry": 0.17, "isotope": "139La", "quadrupole_coupling_size_MHz": 26.0, "highest_NQR_line_MHz": 5.56}, "La2": {"Vzz_1e21_V_per_m2": -5.93, "asymmetry": 0.24, "isotope": "139La", "quadrupole_coupling_size_MHz": 29.5, "highest_NQR_line_MHz": 6.29}, "Sn": {"Vzz_1e21_V_per_m2": 3.88, "asymmetry": 0.0}, "Sb1": {"Vzz_1e21_V_per_m2": 6.34, "asymmetry": 0.0, "Vzz_axis": "along c", "isotope": "121Sb", "quadrupole_coupling_size_MHz": 83.3, "highest_NQR_line_MHz": 25.0}, "Sb2": {"Vzz_1e21_V_per_m2": 7.03, "asymmetry": 0.1, "Vzz_axis": "at right angles to c", "isotope": "121Sb", "quadrupole_coupling_size_MHz": 92.3, "highest_NQR_line_MHz": 27.6}}}, "ground_state": {"method": "r²SCAN+rVV10", "program": "dft", "energy_above_hull_meV_per_atom": 1, "magnetic_order": "none"}, "notes_on_the_results": {"notes": ["By Löwdin's projections, Sb1's p orbital along the axis of Vzz holds 1.26 electrons, and the two across it 1.27 each on average; Sb2's p orbital along the axis of Vzz holds 1.25 electrons, and the two across it 1.27 each on average. These counts move charge from anions to cations, so they compare only between sites with like neighbours, and to about 0.03 electron. In our tests an imbalance of under 0.2 electron followed the gradient poorly.", "At La1, La2 and Sn, a coarser mesh of k-points may change the gradient by up to a quarter, or by 0.04 × 10²¹ V/m² where it is small."]}, "run_times": {"this_property": ["r²SCAN+rVV10 single point with electric field gradients, 2 runs (14 atoms): 24 s (192 k-points) and 41 s (500 k-points) on 16 vCPUs (AMD EPYC).", "r²SCAN+rVV10 single point (14 atoms, 192 k-points): 36 s on 16 vCPUs (AMD EPYC).", "Together these used 27 vCPU-minutes."]}}